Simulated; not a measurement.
{"material": "bilayer Ta₃SiTe₆", "family": "van der Waals bilayers", "design": {"layer": "Ta3SiTe6"}, "joint": "bilayer Ta₃SiTe₆", "method": "Two layers in vacuum, at 0 K, with their atoms and lattice relaxed in r²SCAN+rVV10 (PAW, 500 eV, and 700 eV for the lattice). They are also pressed up to 1.2 Å closer and relaxed again, and the lower minimum is kept. Stiffnesses are those between the layers' centres of mass, with each plane of atoms free to move as a whole, and that for shear is the mean of two directions. The parted layers keep the joint's lattice. Where a crystal has two unlike gaps that alternate, only one is calculated. Band gaps are found on a k-mesh, where any spin–orbit shift is r²SCAN's, and any shift to HSE06 is interpolated from a mesh that may be coarser. Energies and forces have no spin–orbit coupling or dipole correction. No other stacking, magnetic order or charge-density wave is sought.", "check_against_measurements": {"summary": "Against the shear modes of few-layer graphene, hBN and 18 stacks of chalcogenides, measured by Raman scattering or pump and probe, the mean shear stiffness was 38% off in a change between two of them, and it met the check's bar only without Bi₂Te₃ (Zhao et al., 2014), which had been set aside beforehand. It was too low in every case, and by 26 to 62% in the tellurides, among them MnBi₂Te₄ (Bartram et al., 2022), the only magnet or ternary, and one crystal's softer direction was threefold off (Froehlicher et al., 2017). Against breathing modes the normal stiffness was too low in 17 of 20 crystals, and most of its error is from Bi₂Te₃ and MnBi₂Te₄, whose measurements others contradict. The gap was 0.15 Å wider on average than 26 bulk crystals' (Crystallography Open Database), or 0.08 Å without the four whose outermost atoms are pnictogens. The work of separation missed its bar, and at 0.19 J/m² off in a change did no better than predicting none.", "properties": {"shear stiffness": {"bar": "met", "least_change_taken_as_resolved": "40%"}, "normal stiffness": {"bar": "missed, with an error in a change of 76% on all 20 crystals, against a bar of 28%, and 104% for predicting no change", "least_change_taken_as_resolved": "80%"}, "gap between the layers": {"bar": "missed, with an error in a change of 0.33 Å, against a bar of 0.15, and 0.64 for predicting no change", "least_change_taken_as_resolved": "0.35 Å"}}, "failed": {"work of separation": "an error in a change of 0.19 J/m², against a bar of 0.10 and 0.19 for predicting no change"}}, "start": "The layers began as they lie in a library's structure of the crystal, in space group 62, which a learned potential had relaxed. Their gap began at 3.56 Å. Once relaxed, they were pressed 1.2 Å closer and relaxed again, which led to the same energy, within 0.002 J/m².", "spins": "The calculation has no spin polarisation.", "k_mesh": [9, 5], "values": {"normal_stiffness_GPa_per_nm": 61.7, "breathing_mode_per_cm": 23.9, "breathing_mode_share_of_rigid_motion": 1.0, "shear_stiffness_GPa_per_nm": 17.8, "shear_modes_per_cm": [12.7, 13.1], "gap_between_outermost_nuclei_angstrom": 3.312, "nearest_atoms": "Te–Te", "nearest_distance_angstrom": 3.94, "work_of_separation_J_per_m2": 0.365, "rigid_pull_angstrom_and_J_per_m2": [[-0.356, 0.0574], [-0.176, 0.0118], [0.004, 0.0], [0.184, 0.0092], [0.364, 0.0304], [0.544, 0.0579], [0.724, 0.0876], [0.904, 0.1172], [1.084, 0.1451]], "one_layer_as_it_lies_in_the_joint": {"method": "HSE06 plus r²SCAN's spin–orbit shift; so small a gap may close between the mesh's points", "band_gap_eV": 0.06}, "bilayer": {"method": "HSE06 plus r²SCAN's spin–orbit shift", "band_gap_eV": 0}}, "structure_before_relaxing": {"lattice_angstrom": [[6.4055, 0.0, 0.0], [0.0, 11.5808, 0.0], [0.0, 0.0, 25.92]], "symbols": ["Ta", "Ta", "Ta", "Si", "Te", "Te", "Te", "Ta", "Te", "Te", "Te", "Si", "Te", "Te", "Te", "Ta", "Te", "Ta", "Te", "Te", "Ta", "Te", "Ta", "Ta", "Te", "Ta", "Te", "Te", "Te", "Si", "Te", "Ta", "Te", "Te", "Te", "Te", "Si", "Te", "Te", "Ta"], "positions_angstrom": [[2.137, 3.897, 9.297], [5.339, 1.893, 9.297], [5.14, 5.437, 9.297], [2.713, 6.667, 9.297], [0.93, 5.766, 11.111], [0.975, 2.102, 11.181], [4.178, 3.689, 11.181], [1.937, 0.354, 9.297], [0.93, 5.766, 7.483], [0.975, 2.102, 7.413], [4.178, 3.689, 7.413], [5.916, 10.705, 9.297], [4.132, 0.025, 11.111], [4.132, 0.025, 7.483], [4.493, 7.61, 7.425], [0.186, 7.966, 9.297], [4.493, 7.61, 11.169], [3.388, 9.405, 9.297], [1.29, 9.761, 7.425], [1.29, 9.761, 11.169], [1.066, 9.688, 16.623], [5.43, 9.479, 18.507], [4.468, 11.227, 16.623], [4.269, 7.684, 16.623], [2.227, 7.892, 14.739], [1.265, 6.144, 16.623], [2.227, 7.892, 18.507], [2.273, 11.556, 14.809], [2.273, 11.556, 18.437], [0.49, 0.876, 16.623], [5.43, 9.479, 14.739], [3.017, 2.176, 16.623], [5.115, 1.819, 14.751], [5.115, 1.819, 18.495], [5.476, 5.815, 18.437], [5.476, 5.815, 14.809], [3.693, 4.914, 16.623], [1.912, 3.971, 14.751], [1.912, 3.971, 18.495], [6.22, 3.615, 16.623]], "layer": [0, 0, 0, 0, 0, 0, 0, 0, 0, 0, 0, 0, 0, 0, 0, 0, 0, 0, 0, 0, 1, 1, 1, 1, 1, 1, 1, 1, 1, 1, 1, 1, 1, 1, 1, 1, 1, 1, 1, 1]}, "structure": {"lattice_angstrom": [[6.3646, 0.0, 0.0], [0.0, 11.5047, 0.0], [0.0, 0.0, 25.92]], "symbols": ["Ta", "Ta", "Ta", "Si", "Te", "Te", "Te", "Ta", "Te", "Te", "Te", "Si", "Te", "Te", "Te", "Ta", "Te", "Ta", "Te", "Te", "Ta", "Te", "Ta", "Ta", "Te", "Ta", "Te", "Te", "Te", "Si", "Te", "Ta", "Te", "Te", "Te", "Te", "Si", "Te", "Te", "Ta"], "positions_angstrom": [[2.138, 3.866, 9.412], [5.32, 1.886, 9.412], [5.119, 5.388, 9.412], [2.705, 6.618, 9.39], [0.94, 5.731, 11.217], [0.979, 2.089, 11.302], [4.161, 3.664, 11.302], [1.937, 0.365, 9.412], [0.935, 5.722, 7.587], [0.979, 2.092, 7.516], [4.161, 3.661, 7.516], [5.887, 10.639, 9.39], [4.122, 0.022, 11.217], [4.117, 0.031, 7.587], [4.472, 7.555, 7.53], [0.195, 7.913, 9.41], [4.467, 7.55, 11.271], [3.377, 9.344, 9.41], [1.29, 9.702, 7.53], [1.285, 9.707, 11.271], [1.044, 9.619, 16.504], [5.386, 9.413, 18.4], [4.427, 11.14, 16.504], [4.227, 7.638, 16.504], [2.203, 7.841, 14.614], [1.245, 6.117, 16.504], [2.204, 7.844, 18.4], [2.242, 11.483, 14.699], [2.247, 11.474, 18.329], [0.478, 0.866, 16.526], [5.386, 9.416, 14.614], [2.987, 2.16, 16.506], [5.08, 1.798, 14.645], [5.075, 1.803, 18.386], [5.429, 5.783, 18.329], [5.424, 5.774, 14.699], [3.66, 4.886, 16.526], [1.898, 3.955, 14.645], [1.893, 3.949, 18.386], [6.169, 3.592, 16.506]], "layer": [0, 0, 0, 0, 0, 0, 0, 0, 0, 0, 0, 0, 0, 0, 0, 0, 0, 0, 0, 0, 1, 1, 1, 1, 1, 1, 1, 1, 1, 1, 1, 1, 1, 1, 1, 1, 1, 1, 1, 1]}, "run_times": ["r²SCAN+rVV10 relaxation of the lattice in the DFT code, 2 runs (40 atoms): 332 to 1,102 s each on 16 vCPUs (AMD EPYC).", "r²SCAN+rVV10 relaxation, 3 runs (20 to 40 atoms): 60 to 311 s each on 16 vCPUs (AMD EPYC, Intel Xeon).", "r²SCAN+rVV10 single points, 15 runs (40 atoms): 83 to 1,299 s each on 16 vCPUs (AMD EPYC, Intel Xeon).", "r²SCAN+rVV10 band edges, 4 runs (20 to 40 atoms): 27 to 74 s each on 16 vCPUs (AMD EPYC, Intel Xeon).", "r²SCAN spin–orbit band edges, 2 runs (20 to 40 atoms): 187 to 558 s each on 60 vCPUs (AMD EPYC).", "HSE06 band edges, 2 runs (20 to 40 atoms): 553 to 1,245 s each on 16 vCPUs (AMD EPYC, Intel Xeon)."]}